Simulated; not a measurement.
{"formula": "Na3Nd2TbS6", "space_group": "C2/m", "property": "effective masses", "method": {"name": "r²SCAN without spin–orbit coupling or phonons, as the bare bands' conductivity masses, averaged over each edge's carriers at 300 K", "program": "Our DFT code and BoltzTraP2 26.3.1", "known_error": "We have no test with 4f electrons in the core, and in our tests against HSE06 with spin–orbit coupling, r²SCAN's mean masses were 8% off for the electrons of 12 semiconductors and 13% off for the holes of nine, which were mostly too light."}, "notes": ["A carrier's mass is the harmonic mean over directions.", "The distance to the next band is the least at one k-point, among the states within 0.1 eV of the edge.", "Real 4f levels, which are left out, can lie within the gap, and then take the place of a band edge.", "Spin–orbit coupling splits a degenerate valence top, and can make the holes' density-of-states mass lighter.", "Coordinates of k are in the reciprocal axes of the conventional cell.", "The remaining notes are on the crystal's structure and ground state.", "Nd and Tb are calculated as trivalent, with their 4f electrons held in the core, so those moments and levels are left out. Their PAW files are pslibrary's, regenerated with an added f projector that was set by agreement with VASP.", "The gap in r²SCAN is usually too narrow, but the 4f levels that are left out, above all Pr's and Tb's, can really lie inside a wide gap, and make the real one narrower still."], "structure": {"cell": {"a": 7.066, "b": 12.24, "c": 7.045, "beta": 109.54}, "sites": [["Na", "2a", 0, 0, 0], ["Na", "4g", 0, 0.3336, 0], ["Nd", "4h", 0, 0.1666, 0.5], ["Tb", "2d", 0, 0.5, 0.5], ["S", "4i", 0.2519, 0, 0.7325], ["S", "8j", 0.2407, 0.3371, 0.7336]], "relaxed_in": "r²SCAN", "starting_structure": "a calculated one from the Alexandria database"}, "values": {"electron_mass_mₑ": 0.55, "electron_masses_by_direction_mₑ": {"along b": 0.5, "along a": 0.5, "normal to the ab plane": 0.69}, "electron_density_of_states_mass_mₑ": 1.4, "effective_density_of_conduction_states_at_300_K_per_cm3": 4e+19, "conduction_bottom_at": "zone-boundary point k = (0, 1, 0)", "distance_to_the_next_conduction_band_eV": 0.38, "hole_mass_mₑ": 1.4, "hole_masses_by_direction_mₑ": {"normal to the ab plane": 1.0, "along b": 1.7, "along a": 1.7}, "hole_density_of_states_mass_mₑ": 4.4, "effective_density_of_valence_states_at_300_K_per_cm3": 2.3e+20, "valence_top_at": "Γ", "distance_to_the_next_valence_band_eV": 0.0}, "ground_state": {"method": "r²SCAN", "program": "our DFT code", "energy_above_hull_meV_per_atom": 3, "magnetic_order_without_4f_moments": "none"}, "notes_on_the_results": {"notes": ["Two bands meet at the valence top, to within 5 meV."]}, "run_times": {"this_property": ["Our DFT code, r²SCAN single point with band energies, 6 runs (12 atoms, 36 k-points): from 8 s (bands at 123 k-points) to 20 s (bands at 265 k-points) on 16 vCPUs (Intel Xeon), summing to 78 s.", "BoltzTraP2, band interpolation and Boltzmann transport (12 atoms, 6 bands, 706 irreducible k-points): 41 s on 4 vCPUs (AMD EPYC).", "Together these used 24 vCPU-minutes."]}}